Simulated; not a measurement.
{"formula": "K3AlF6", "space_group": "I4/m", "property": "relaxed structure and ground state", "method": {"name": "r²SCAN+rVV10", "program": "dft", "in_general": "The crystal is relaxed with density functional theory in a plane-wave PAW code, using r²SCAN+rVV10, with spin. That is r²SCAN, a meta-GGA functional, with the nonlocal rVV10 term for dispersion forces. DFT starts from a learned potential's guess (PET-MAD or PET-OMat) where that lies near the starting structure, and from the starting structure too where the guess goes far. A few collinear magnetic orders are tried wherever a moment survives, and the relaxation keeps the starting symmetry unless such an order lowers it. All this is at 0 K, for perfectly ordered crystals, without zero-point energy, spin–orbit coupling or a Hubbard U.", "caveats": ["This is β-K₃AlF₆, which is stable only when hot. The form at room temperature is a far larger superstructure, with other rotations of the AlF₆ octahedra."]}, "values": {"volume_Å3_per_atom": 14.76, "density_g_per_cm3": 2.91, "formation_energy_eV_per_atom": -3.479, "cohesive_energy_eV_per_atom": 4.66, "band_gap_eV": 7.62, "least_direct_gap_eV": 7.62, "magnetic_order": "none"}, "structure": {"cell": {"a": 13.164, "c": 8.518}, "sites": [["K", "2a", 0, 0, 0], ["K", "4d", 0, 0.5, 0.25], ["K", "8h", 0.238, 0.4112, 0], ["K", "16i", 0.1056, 0.2163, 0.2273], ["Al", "2b", 0, 0, 0.5], ["Al", "8h", 0.0919, 0.6952, 0], ["F", "4e", 0, 0, 0.2898], ["F", "8h", 0.0388, 0.351, 0], ["F", "8h", 0.0427, 0.822, 0], ["F", "8h", 0.1384, 0.5687, 0], ["F", "8h", 0.2207, 0.7465, 0], ["F", "8h", 0.3755, 0.5619, 0], ["F", "16i", 0.0934, 0.6972, 0.2134]], "relaxed_in": "r²SCAN+rVV10", "starting_structure": "a calculated one from the Materials Project", "before_relaxation": {"space_group": "I4/m", "cell": {"a": 13.239, "c": 8.56}, "sites": [["K", "2a", 0, 0, 0], ["K", "4d", 0, 0.5, 0.25], ["K", "8h", 0.2368, 0.412, 0], ["K", "16i", 0.1064, 0.2148, 0.226], ["Al", "2b", 0, 0, 0.5], ["Al", "8h", 0.0927, 0.6957, 0], ["F", "4e", 0, 0, 0.2902], ["F", "8h", 0.0385, 0.3467, 0], ["F", "8h", 0.0479, 0.8236, 0], ["F", "8h", 0.1353, 0.5682, 0], ["F", "8h", 0.2222, 0.7432, 0], ["F", "8h", 0.3762, 0.5618, 0], ["F", "16i", 0.0942, 0.6976, 0.2126]]}}, "notes_on_the_results": {"notes": ["Relaxed K₃AlF₆: space group I4/m, 50 atoms in the primitive cell, 14.76 Å³ per atom, 2.91 g/cm³", "Neighbours: K1 has 6 F (4 at 2.41 and 2 at 2.47 Å) [KF₆ octahedron]. K2 has 12 F (4 at 2.89 and 8 at 2.94 Å) [KF₁₂ cuboctahedron]. K3 has 7 F at 2.45 to 2.74 Å [distorted KF₇ pentagonal bipyramid]. K4 has 11 F at 2.68 to 3.21 Å. Al1 and Al2 have 6 F at 1.78 to 1.83 Å [AlF₆ octahedron]. F1 and F4 have 1 Al at 1.78 to 1.79 Å and 5 K (1 at 2.45 to 2.47 and 4 at 2.94 to 3.21 Å). F2 has 1 Al at 1.82 Å and 5 K (1 at 2.74, 2 at 2.77 and 2 at 2.94 Å). F3 has 1 Al at 1.79 Å and 5 K (1 at 2.41, 2 at 2.79 and 2 at 3.14 Å). F5 has 1 Al at 1.83 Å and 5 K (1 at 2.52, 2 at 2.75 and 2 at 3.09 Å). F6 has 1 Al at 1.83 Å and 4 K at 2.68 Å. F7 has 1 Al at 1.82 Å and 5 K (1 at 2.50 and 4 at 2.83 to 3.06 Å). The shortest K–Al distance is 3.44 Å and K–K 3.51 Å.", "Formation energy: −3.479 eV per atom, from bcc K (space group Im-3m), fcc Al (space group Fm-3m) and F₂ molecules.", "Cohesive energy: 4.66 eV per atom, from free atoms. The elements' own are K 0.92, Al 3.74, F 0.89.", "Magnetism: no moments survive from a start with parallel spins.", "Band gap (r²SCAN+rVV10): 7.62 eV, direct, at Γ. The valence bands are as high at the zone-boundary point k = (1, 0, 0), to within 0.01 eV. Here k is in the reciprocal axes of the conventional cell."]}, "run_times": {"this_calculation": ["The learned potential PET-MAD, first guess at the structure, which DFT may not use (50 atoms): 13 s on 4 vCPUs (Intel Xeon).", "r²SCAN+rVV10 single point, 2 runs (50 atoms): 18 s (48 k-points) and 22 s (3×3×3 k-mesh, spin-polarised) on 16 vCPUs.", "r²SCAN+rVV10 relaxation (50 atoms, 3×3×3 k-mesh, 6 steps): 17 s on 16 vCPUs (Intel Xeon).", "r²SCAN+rVV10 single point with band energies, 2 runs (50 atoms, 3×3×3 k-mesh): 13 s (bands at 16 k-points) and 26 s (bands at 27 k-points) on 16 vCPUs.", "Together these used 26 vCPU-minutes."]}}